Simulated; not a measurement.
{"formula": "RhPdCuSb", "space_group": "F-43m", "property": "plasma frequency and Fermi velocity", "method": {"name": "r²SCAN", "program": "The DFT code and BoltzTraP2 26.3.1", "known_error": "In our tests on 28 metals, its plasma frequencies missed the measured ones by 13% in the median and were mostly too high, most of all in the magnets Fe and FeSn, at 1.7 and 2.6 times the measured."}, "notes": ["BoltzTraP2 interpolated the bands from 120 irreducible k-points. The sums over the Fermi surface are at 300 K, without spin–orbit coupling. The plasma frequency is Drude's, unscreened. All electrons are taken to have one mean free path λ, which isn't calculated. Correlations that make electrons heavier are left out."], "structure": {"cell": {"a": 6.232}, "sites": [["Rh", "4a", 0, 0, 0], ["Pd", "4b", 0.5, 0.5, 0.5], ["Cu", "4c", 0.25, 0.25, 0.25], ["Sb", "4d", 0.75, 0.75, 0.75]], "relaxed_in": "r²SCAN", "starting_structure": "a calculated one from the Alexandria database"}, "values": {"plasma_frequency_eV": 6.41, "rms_fermi_velocity_1e5_m_per_s": 6.6, "resistivity_times_mean_free_path_1e-16_ohm_m2": 8.11}, "ground_state": {"method": "r²SCAN", "program": "dft", "energy_above_hull_meV_per_atom": 88, "magnetic_order": "none"}, "notes_on_the_results": {"notes": ["On their own k-mesh, these sums have 0.55 states per eV and atom at the Fermi level."]}, "run_times": {"this_property": ["r²SCAN single point with band energies, 3 runs (4 atoms, 9×9×9 k-mesh): from 9 s (bands at 56 k-points) to 21 s (bands at 320 k-points) on 4 vCPUs (AMD EPYC), summing to 40 s.", "BoltzTraP2, band interpolation and Boltzmann transport, 2 runs (4 atoms, 3 bands): 7 s (56 irreducible k-points) and 8 s (120 irreducible k-points) on 4 vCPUs (AMD EPYC).", "Together these used 3.7 vCPU-minutes."]}}